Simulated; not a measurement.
{"formula": "SrHfGeO5", "space_group": "C2/c", "property": "orbital make-up of the electronic states", "method": {"name": "r²SCAN, with Löwdin's projections of the states", "program": "our DFT code", "known_error": "In our tests on 61 crystals, our DFT code and VASP agreed within 0.05 eV on a centre and 1 point on a share nine times in ten, but another choice of orbitals often changes a share by 10 to 60% of itself, and typically moves a centre by 0.1 eV, or by 0.3 for an early metal's d and 0.7 for a metal's p."}, "notes": ["Our DFT code projects the states on free atoms' orbitals, made orthogonal by Löwdin's method, and our own script averages over energy, so counts and shares are approximate.", "A shell's centre is the mean energy of the middle 80% of its filled states, over all its element's atoms, and its marks are the means around their 10% and 90% points. Its count includes its share of the bonds, so a formally empty shell has one too.", "What a shell has below the lowest energy that is counted, as in the 2s bands of N, O and F, is left out, so its count can be short.", "Energies are from the valence-band top, and states are counted down to −12 eV, or −17 for Ge 4s. A shell may have gaps between its marks, so its centre is a mean and needn't be a level. Weight in a distant band can pull a mark far out, and the centre too.", "The shares of the highest filled and the lowest empty state are means over any states that are degenerate with them. Those within 0.3 eV can differ, since a flatter band nearby can outweigh that state.", "The empty d shell of Sr is projected on for the shares, and not for the counts.", "The d shell of Sr is wide enough to take in part of the neighbours' states, so its weight in the filled states can be too high.", "These states are calculated without spin–orbit coupling, which would split Hf 5d.", "The remaining notes are on the crystal's structure and ground state.", "The gap in r²SCAN is typically 20 to 30% too narrow, by our tests."], "caution": "Some of these results are doubtful; see the notes after them.", "structure": {"cell": {"a": 6.971, "b": 9.315, "c": 7.512, "beta": 113.49}, "sites": [["Sr", "4e", 0, 0.3304, 0.25], ["Hf", "4a", 0, 0, 0], ["Ge", "4e", 0, 0.6827, 0.25], ["O", "4e", 0, 0.074, 0.25], ["O", "8f", 0.1006, 0.2095, 0.6143], ["O", "8f", 0.1856, 0.4344, 0.9128]], "relaxed_in": "r²SCAN", "starting_structure": "a calculated one from the Alexandria database"}, "values": {"filled_shells": {"Hf 5d": {"electrons_per_atom": 1.7, "centre_eV": -2.81, "lower_mark_eV": -4.7, "upper_mark_eV": -1.1}, "Ge 4s": {"electrons_per_atom": 0.5, "centre_eV": -6.81, "lower_mark_eV": -7.1, "upper_mark_eV": -6.3}, "Ge 4p": {"electrons_per_atom": 1.0, "centre_eV": -3.93, "lower_mark_eV": -4.5, "upper_mark_eV": -2.4}, "O 2p": {"electrons_per_atom": 5.1, "centre_eV": -2.01, "lower_mark_eV": -4.6, "upper_mark_eV": -0.5}}, "shares_within_0.3_eV_of_the_valence_band_top_percent": {"O 2p": 94, "Hf 5d": 2, "Sr 4d": 1, "the rest": 3}, "shares_within_0.3_eV_of_the_conduction_band_bottom_percent": {"Ge 4s": 20, "Hf 5d": 18, "O 2p": 9, "Sr 4d": 2, "Ge 4p": 1, "the rest": 51}, "shares_of_the_highest_filled_state_percent": {"O 2p": 95, "the rest": 5}, "shares_of_the_lowest_empty_state_percent": {"Ge 4s": 20, "Hf 5d": 16, "O 2p": 7, "Sr 4d": 2, "the rest": 55}}, "ground_state": {"method": "r²SCAN", "program": "our DFT code", "energy_above_hull_meV_per_atom": 0, "magnetic_order": "none"}, "notes_on_the_results": {"notes": ["The rest of the states lies in shells that aren't named, such as most elements' outer s, or in no orbital, as between the atoms. At the conduction-band bottom it is so large that the named shells are a poor description. Most metals' empty p shells aren't projected on, so their neighbours' counts and shares take in part of that weight."]}, "run_times": {"this_property": ["Our DFT code, r²SCAN single point with density of states, 2 runs (16 atoms, 100 k-points, 968-point k-mesh for the density of states): 29 to 32 s each on 16 vCPUs (AMD EPYC).", "Of these, the runs added for the analysis of the shells (methods run: r²SCAN) used 8.5 vCPU-minutes.", "Of these, the runs added for the analysis of the band edges (methods run: r²SCAN) used 7.7 vCPU-minutes.", "A calculation may also rest on runs that weren't added for it."]}}